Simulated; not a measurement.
{"formula": "SrWO4", "space_group": "Cmc2_1", "property": "second-order optical susceptibility", "method": {"name": "r²SCAN perturbation theory to third order, for the electrons at low frequency with the ions held", "program": "The DFT code, with our own scripts for the figures over directions", "known_error": "In our tests on 17 crystals with gaps over 1.5 eV in r²SCAN, a main entry was typically 15% from the one measured with infrared light and at worst 3 times it, in NaNO₂, and small entries were far rougher."}, "notes": ["The response has local fields but no excitons, and keeps r²SCAN's own gap, which is about 2.8 eV on its k-mesh, though a mesh can miss the band edges.", "d is half of χ⁽²⁾, in Voigt's notation with x, y and z along a, b and c. Symmetry, and Kleinman's at low frequency, gives the entries that aren't listed, and all change sign in the inverted crystal.", "A powder's d is Kurtz and Perry's root mean square over orientations, which ignores phase matching. The largest d is a size, without its sign.", "Miller's ratio is the powder's d over the cube of the mean linear susceptibility.", "A direction in square brackets is a lattice vector's.", "The values leave out spin–orbit coupling.", "The remaining notes are on the crystal's structure and ground state.", "The gap in r²SCAN is typically 20 to 30% too narrow, by our tests."], "caution": "Some of these results are doubtful; see the notes after them.", "values": {"powder_d_pm_per_V": 6.36, "largest_d_with_pump_and_harmonic_polarised_alike_pm_per_V": 9.6, "light_polarised_for_that_d": "along [102]", "d_pm_per_V": {"d33": 9.55, "d31": 5.07, "d32": 2.52}, "refractive_indices_for_light_polarised": {"along a": 2.238, "along b": 2.056, "along c": 2.111}, "miller_ratio_pm_per_V": 0.141}, "measured": ["Measured on SrWO4 (I41/a): refractive index 1.8618 (at 589 nm, in the basal plane).", "Measured on SrWO4 (I41/a): refractive index 1.8719 (at 589 nm, along c).", "Measured on SrWO4 (scheelite, I41/a): refractive index 1.8947 (single crystal, at 589.3 nm, in the basal plane, minimum deviation prism).", "Measured on SrWO4 (scheelite, I41/a): refractive index 1.8678 (single crystal, at 808 nm, along c, minimum deviation prism)."], "structure": {"cell": {"a": 3.872, "b": 14.519, "c": 5.753}, "sites": [["Sr", "4a", 0, 0.1593, 0], ["W", "4a", 0, 0.4103, 0.0429], ["O", "4a", 0, 0.0807, 0.5721], ["O", "4a", 0, 0.3069, 0.2346], ["O", "4a", 0, 0.343, 0.7848], ["O", "4a", 0, 0.4747, 0.3837]], "relaxed_in": "r²SCAN", "starting_structure": "a calculated one from the Alexandria database"}, "ground_state": {"method": "r²SCAN", "program": "dft", "energy_above_hull_meV_per_atom": 99, "magnetic_order": "none"}, "notes_on_the_results": {"notes": ["A vibration at Γ is imaginary, at 169i cm⁻¹, so in r²SCAN the crystal would distort, unless zero-point motion or heat holds it. The values are for the structure as it stands.", "The remaining notes are on the crystal's structure and ground state.", "The crystal lies 99 meV per atom above another structure of this formula, one from the Materials Project in space group I4_1/a."]}, "run_times": {"this_property": ["r²SCAN DFPT Raman tensors and χ⁽²⁾ with their ground state (12 atoms, 48 k-points, 486-point k-mesh for the density and further k-points of its own for the field's response): 85 s on 16 vCPUs (AMD EPYC)."]}}